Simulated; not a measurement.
{"formula": "Y3Au3Bi4", "space_group": "I-43d", "property": "lattice thermal conductivity", "of": {"temperature_K": 300}, "method": {"name": "the phonons' Boltzmann equation with three-phonon, four-phonon and isotope scattering, and wave-like tunnelling between branches, on forces from r²SCAN+rVV10", "program": "The DFT code, phono3py 4.13 and FourPhonon 1.3, with our own scripts for the force constants", "known_error": "In our test of r²SCAN near 300 K on 44 crystals that are bonded in three dimensions, it lay typically 13% above single crystals' measured values and 50% above polycrystals', and one in ten was off by a factor of 2."}, "notes": ["The crystal is taken as perfectly ordered, and any mixing of its elements on one kind of site, as in a solid solution, would usually lower the conductivity, and greatly if their masses differ widely.", "The conductivity is a mean over directions, for the perfect lattice as it is at 0 K, whether or not that survives to this temperature.", "The force constants were fitted to the forces in 50 randomly displaced supercells, with Born charges found by perturbation theory with r²SCAN.", "The strongest bonds set the cubic forces' share, which says little of a loosely held atom.", "The carriers' medians are weighted by the heat that each mode carries, and that of the free path needn't be the product of the other two. These medians follow whichever modes still carry the heat, so more scattering can raise them.", "Branches are counted from the lowest at each wavevector.", "The phonons' mesh has 343 wavevectors, and a listed mode's share of the heat is that of all its equivalent wavevectors together. The modes nearest Γ also stand for the longer waves that the mesh misses, so their shares, and those of the lowest frequencies, depend on the mesh.", "Tunnelling between branches is in the conductivity, and is left out of the shares of the heat and of the medians.", "Wavevectors q are in the reciprocal axes of the conventional cell.", "The vibrations are calculated without spin–orbit coupling, which can shift them with such heavy atoms.", "The remaining notes are on the crystal's structure and ground state.", "Without spin–orbit coupling, the gap in r²SCAN+rVV10 of a compound of Pb, Bi or Po can be far wider than the real one, as it is in PbTe and Bi₂Te₃.", "With spin–orbit coupling a gap in r²SCAN+rVV10 is usually too narrow, so it needn't be nearer the real one than the gap without."], "caution": "The crystal's structure or ground state is in some doubt; see the notes after the results.", "structure": {"cell": {"a": 10.061}, "sites": [["Y", "12a", 0.375, 0, 0.25], ["Au", "12b", 0.875, 0, 0.25], ["Bi", "16c", 0.0904, 0.0904, 0.0904]], "relaxed_in": "r²SCAN+rVV10", "starting_structure": "a calculated one from the Alexandria database"}, "values": {"conductivity_W_per_m_K": 1.2, "isotopically_pure_conductivity_W_per_m_K": 1.2, "conductivity_in_100_nm_grains_W_per_m_K": 0.8, "frequency_below_which_heat_is_carried_in_100_nm_grains_cm-1": {"50%": 28, "90%": 77}, "percent_of_heat_by_the_lowest_three_branches_in_100_nm_grains": 77, "lattice_thermal_diffusivity_mm2_per_s": 0.78, "isochoric_heat_capacity_MJ_per_m3_K": 1.59, "heat_carriers": {"median_free_path_nm": 51, "median_speed_km_per_s": 1.7, "median_lifetime_ps": 28, "percent_of_heat_capacity_that_carries_half_the_heat": 0.33}, "frequency_below_which_heat_is_carried_cm-1": {"50%": 23, "90%": 52}, "percent_of_heat_by_frequency_cm-1": {"0 to 20": 26, "20 to 30": 40, "30 to 40": 19, "40 to 50": 4, "50 to 60": 3, "60 to 70": 0, "70 to 80": 1, "80 to 90": 1, "over 90": 5}, "percent_of_heat_by_branch": {"1": 33, "2": 25, "3": 28, "4": 1, "5": 0, "6": 1, "7 to 60": 12}, "modes_that_carry_the_most_heat": [{"branch": 3, "at": "q = (1/7, 1/7, 0)", "equivalent_wavevectors": 12, "frequency_cm-1": 23, "speed_km_per_s": 3.3, "lifetime_ps": 35, "percent_of_heat": 16.7}, {"branch": 1, "at": "q = (1/7, 1/7, 0)", "equivalent_wavevectors": 12, "frequency_cm-1": 12, "speed_km_per_s": 1.7, "lifetime_ps": 97, "percent_of_heat": 13.0}, {"branch": 2, "at": "q = (1/7, 1/7, 0)", "equivalent_wavevectors": 12, "frequency_cm-1": 13, "speed_km_per_s": 1.9, "lifetime_ps": 64, "percent_of_heat": 9.9}, {"branch": 1, "at": "q = (2/7, 1/7, 1/7)", "equivalent_wavevectors": 24, "frequency_cm-1": 21, "speed_km_per_s": 1.6, "lifetime_ps": 35, "percent_of_heat": 6.0}, {"branch": 3, "at": "q = (2/7, 0, 0)", "equivalent_wavevectors": 6, "frequency_cm-1": 31, "speed_km_per_s": 3.1, "lifetime_ps": 28, "percent_of_heat": 5.0}, {"branch": 3, "at": "q = (2/7, 1/7, 1/7)", "equivalent_wavevectors": 24, "frequency_cm-1": 38, "speed_km_per_s": 2.5, "lifetime_ps": 11, "percent_of_heat": 4.7}, {"branch": 2, "at": "q = (2/7, 1/7, 1/7)", "equivalent_wavevectors": 24, "frequency_cm-1": 21, "speed_km_per_s": 1.6, "lifetime_ps": 24, "percent_of_heat": 4.2}, {"branch": 1, "at": "q = (3/7, 2/7, 1/7)", "equivalent_wavevectors": 48, "frequency_cm-1": 29, "speed_km_per_s": 1.3, "lifetime_ps": 20, "percent_of_heat": 3.7}], "heat_capacity_weighted_anharmonic_linewidth_percent_of_frequency": 2.0, "cubic_forces_at_classical_thermal_displacements_percent_of_harmonic": 20, "four_phonon_percent_of_heat_carrying_phonons_scattering": 5, "tunnelling_percent_of_conductivity": 10}, "ground_state": {"method": "r²SCAN+rVV10", "program": "dft", "energy_above_hull_meV_per_atom": 0, "magnetic_order": "none"}, "notes_on_the_results": {"notes": ["The conductivity would be 5% higher without four-phonon scattering, and unchanged in the relaxation-time approximation.", "Our own correction for the longest sound waves, which phono3py's mesh samples poorly, gives 19% of the conductivity.", "The grains' walls are taken to scatter every phonon. The conductivity in grains includes 0.12 W/(m K) of tunnelling, which was calculated again with the walls' scattering added to the modes' widths.", "Tunnelling isn't calculated again for the mean values without four-phonon scattering and with one isotope of each element, but is held at 0.12 W/(m K).", "By the fitted force constants, the lowest optical mode at Γ is 43 cm⁻¹, with 59% of its kinetic energy on Au, 30% on Bi and 10% on Y; and the lowest mode of the waves that double the cell, at N, is 35 cm⁻¹, moving the atoms mostly across the wavevector, with 48% of its kinetic energy on Au, 39% on Bi and 13% on Y. Under 40 cm⁻¹ the fit can be off by tens of cm⁻¹, and can hide a weak instability. A mode can be low because its atoms are heavy, so these shares needn't show which atom is held most loosely.", "A separate calculation of its harmonic spectrum, by frozen waves, found no imaginary mode at its own wavevectors.", "The remaining notes are on the crystal's structure and ground state.", "The ground state's band edges weren't searched for again with spin–orbit coupling, so its gap with that may be too wide."]}, "run_times": {"this_property": ["Drawing of randomly displaced supercells: 1 s on 4 vCPUs (AMD EPYC).", "r²SCAN+rVV10 single point, 54 runs: from 14 s (60 atoms, 4 k-points) to 1.9 min (100 atoms, 12 k-points) on 16 vCPUs (AMD EPYC), summing to 31 min.", "r²SCAN DFPT permittivity and Born charges with their ground state (20 atoms, 5×5×5 k-mesh, further k-points of its own for the field's response): 95 s on 16 vCPUs (AMD EPYC).", "phono3py and FourPhonon, phonon Boltzmann transport with three-phonon scattering and randomly sampled four-phonon processes, after a fit of force constants to given forces (20 atoms, 343 three-phonon q-points): 84 s on 16 vCPUs (AMD EPYC).", "Together these used 9.0 vCPU-hours."]}}